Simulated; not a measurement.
{"formula": "UAl2", "space_group": "Fd-3m", "property": "surface energy and work function", "of": {"face": "(1 0 0)", "termination": "half a plane of Al, with U at 0.97 Å beneath it as cut"}, "method": {"name": "r²SCAN on a slab", "program": "dft", "known_error": "In our r²SCAN tests on four faces of Fe and Ni, work functions were 0.25 to 1.0 eV too low, and Fe's mean surface energy matched measurement; other magnets' are untested."}, "notes": ["Its f electrons can settle in other orbitals than the crystal's, which isn't checked directly. In our tests that moved a metal's surface energy by about 0.1 J/m², and made an oxide's far too high.", "The surface stress is rough: in our test on one face of a metal, it went from 0.8 to 1.9 N/m with the mesh and the thickness.", "The moments are sizes, for each element's outermost atoms, however deep those lie. Each is within a sphere whose radius is about 0.4 of its atom's shortest bond, so a change in that bond at the face changes the value by that alone.", "The cut leaves half of one plane on each side, and a face that ends in a whole plane can have very different values.", "The cut breaks 33.0 U–Al (3.23 Å), 13.2 Al–Al (2.75 Å) and 6.6 U–U (3.37 Å) bonds per nm², for the two new faces together.", "The slab is bare and stoichiometric. A learned potential (PET-OMat) chose its cut and starting positions, from which r²SCAN relaxed it, with its middle held. A reconstruction may have been missed, and no other thickness was tried.", "The values leave out spin–orbit coupling.", "The remaining notes are on the crystal's structure and ground state.", "A partly filled 5f shell has several states in r²SCAN, and a calculation can end in one that is up to 0.1 eV per atom above the lowest, with another gap and another ranking of the magnetic orders. In our tests, r²SCAN's volumes for metals with moments on uranium ran from 4% too small to 7% too large.", "DFT can miss strong correlation in the 5f bands of uranium, so the real states at the Fermi level may be quite different.", "r²SCAN can give a metal moments that are too large, or that the real one lacks, and can choose the wrong order."], "caution": "Some of these results are doubtful; see the notes after them.", "values": {"surface_energy_J_per_m2": 1.55, "work_function_eV": 3.6, "tensile_surface_stress_averaged_over_directions_N_per_m": 1.5, "outer_atoms_move_out_from_slab_middle_A": {"Al": -0.12}, "moment_within_spheres_of_topmost_atoms_μB": {"U": 2.71}, "their_moment_within_spheres_in_the_crystal_μB": {"U": 2.43}}, "structure": {"origin_choice": 2, "cell": {"a": 7.791}, "sites": [["U", "8a", 0.125, 0.125, 0.125], ["Al", "16d", 0.5, 0.5, 0.5]], "relaxed_in": "r²SCAN", "starting_structure": "a calculated one from the Materials Project", "slab": {"atoms": 36, "thickness_A": 11.7, "surface_cell": {"a": 5.51, "b": 11.02, "gamma": 90.0}}}, "ground_state": {"method": "r²SCAN", "program": "dft", "energy_above_hull_meV_per_atom": 0, "magnetic_order": "antiferromagnetic"}, "notes_on_the_results": {"notes": ["Those differ slightly, which adds to the error of any difference between the runs, and can by itself fail a check.", "The final run leaves forces of up to 0.24 eV/Å, so the slab isn't fully relaxed.", "The slab was started in the crystal's magnetic order, and no other was tried, but the spins of some U atoms near a face turned over.", "Another cut of this face gives 1.57 J/m², as the mean of its two sides.", "Another cut of this face gives 1.54 J/m².", "The remaining notes are on the crystal's structure and ground state.", "The ground state's moments on uranium are the spins alone, without the orbital moments that spin–orbit coupling brings. The real moments on uranium, and their order, may be quite different, and in many such metals they vanish.", "Spin–orbit coupling takes the ground state's density of states at the Fermi level from 0.87 to 1.51 per eV per atom. So large a change may come from a sharp peak, and is then unreliable."]}, "run_times": {"this_property": ["The learned potential PET-OMat, first guess at the structure, which DFT may not use (6 atoms): 17 s on 4 vCPUs (Intel Xeon).", "The learned potential PET-OMat, screening and relaxations of candidate slabs, 3 runs (at most 96 atoms): from 49 s (1 face) to 2.3 min (7 faces) on 16 vCPUs, summing to 4.0 min.", "r²SCAN relaxation in a fixed cell, 3 runs (spin-polarised, cell with vacuum): from 2.3 min (18 atoms, 49 k-points, 4 steps) to 25 min (24 atoms, 35 k-points, 4 steps) on 16 vCPUs, summing to 35 min.", "r²SCAN relaxation in a fixed cell, 2 runs (spin-polarised, cell with vacuum): 25 min (24 atoms, 35 k-points, 4 steps) and 71 min (36 atoms, 28 k-points, 6 steps) on 32 vCPUs (AMD EPYC).", "r²SCAN single point, 4 runs (spin-polarised, cell with vacuum): from 2.5 min (18 atoms, 100 k-points) to 21 min (24 atoms, 70 k-points) on 16 vCPUs, summing to 41 min.", "r²SCAN single point (36 atoms, 50 k-points, spin-polarised, cell with vacuum): 72 min on 32 vCPUs (AMD EPYC).", "r²SCAN single point, 3 runs (6 atoms, spin-polarised): from 3.1 min (1,500 k-points) to 12 min (1,680 k-points) on 4 vCPUs (AMD EPYC), summing to 23 min.", "r²SCAN single point, 3 runs (spin-polarised): from 1.7 min (12 atoms, 833 k-points) to 4.7 min (36 atoms, 49 k-points, cell with vacuum) on 16 vCPUs (AMD EPYC), summing to 10 min.", "r²SCAN relaxation in a fixed cell (36 atoms, 25 k-points, spin-polarised, cell with vacuum, 9 steps): 5.4 min on 16 vCPUs (AMD EPYC).", "r²SCAN relaxation in a fixed cell, with its SCF unconverged, 3 runs (spin-polarised, cell with vacuum): from 8.7 min (24 atoms, 35 k-points) to 60 min (36 atoms, 28 k-points, 3 steps) on 16 vCPUs (Intel Xeon), summing to 88 min.", "r²SCAN single point, with its SCF unconverged (36 atoms, 50 k-points, spin-polarised, cell with vacuum): 23 min on 16 vCPUs (AMD EPYC).", "Together these used 146 vCPU-hours.", "These runs were for 6 cuts of its faces together."]}}